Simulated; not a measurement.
{"material": "A free film of cubic (Fm-3m) ZrO2 with (110) faces, 3 layers of cations thick, at its crystal's own lattice, bare", "series": ["A free film of cubic (Fm-3m) ZrO2 with (110) faces, at its crystal's own lattice, bare. What changes is the thickness.", "A free film of ZrO2 with faces that come from the fluorite cube's {110}, 3 layers of cations thick, at its crystal's own lattice, bare. What changes is the phase and its face.", "A free film of a compound in the phase cubic (Fm-3m) with (110) faces, 3 layers of cations thick, at its crystal's own lattice, bare. What changes is the compound."], "method": "Plane-wave PAW DFT in VASP 6.6.1, with static nuclei and a 600 eV cutoff, on a neutral periodic film of Zr6O12 with 14 Å of vacuum and a dipole correction. It was cut from the crystal's r²SCAN+rVV10 structure (indexed on a cell of 5.080, 5.080 and 5.080 Å at 90.0°, 90.0° and 90.0°), with a face of 5.080 × 7.184 Å at 90.0°. Energies are on a 2×1 k-mesh that is shifted off Γ. Levels are on a 2×2 one with Γ, which can miss a band's edge, and so are HSE06's energies, as differences from r²SCAN+rVV10's. One-shot HSE06 is HSE06's energy and levels on r²SCAN+rVV10's orbitals, without self-consistency. There is no vibrational energy, substrate or electrode. The learned potential PET-MAD, with an electrostatic term of ours, relaxed 219 arrangements of a face on 1 cut between the layers of cations, with the inside held, and then 16 whole films. With its steps, r²SCAN+rVV10 relaxed 3 structures, and this is the lowest that keeps the phase. The others ended -1.93 and -1.93 eV from it. No larger cell was searched, and no other phase unless the film fell into it. It was held to the symmetry that it was cut with. The other functionals' values are single points on that structure and on its crystal's. By our own marks, a film keeps its phase if at most a twentieth of its middle layers' bonds break, as few are new, and as vectors they lie within 0.11 Å of the crystal's on average. A bond that moves by over 1.2 Å counts as broken.", "known_errors": ["r²SCAN+rVV10's bare surface energies, as means over Wulff shapes, against 17 measured on oxides, nearly all by calorimetry on powders: 28% off on average (our mark is 25%), and 7 are too large in size; the changes between them are 79% off (mark 50%), and 37 of 49 go the right way. This missed our marks. The measurements disagree too: monoclinic ZrO2 has 3.45 J/m² by its heat of solution (Radha et al., 2009), and 1.93 by that of adsorbing water (Drazin and Castro, 2015).", "r²SCAN+rVV10's shifts of the outer atoms, against 18 from diffraction on TiO2, Al2O3, MgO and ZnO: 64% off on average (our mark is 40%), and 12 are too large in size; 16 of 18 have the right sign. This missed our marks.", "The crystals' ionisation energies in HSE06, one-shot or self-consistent, against 9 from photoemission on oxides and GaN: 7% off on average (our mark is 10%), and 3 are too large in size; the changes between them are 71% off (mark 50%), and 24 of 27 go the right way. This missed our marks.", "A search with twice the effort, from another seed, found a lower form, by over 0.02 J/m², in 0 of 40 bare films that keep their phase. The largest gain was 0.00 J/m², or 0% of their mean surface energy.", "The records give the forms so found, but a film with no such start may have missed as much.", "In PBEsol, Quantum ESPRESSO's energies for each area differ from VASP's by 1.1% on average, in 82 of our bare films.", "On average over the 319 of our bare ZrO2 films that had both, one-shot HSE06 differs from self-consistent HSE06 by 0.2% in the energy for each area, +0.05 eV (+0.6%) in the ionisation energy and +0.12 eV (+2.4%) in the gap."], "thickness_at_the_crystal's_density_nm": 0.54, "r²SCAN+rVV10_phase": "Of the 16 bonds that its middle has as cut, it has broken 0, and it has made 0 new. As vectors they lie 0.08 Å from the crystal's. The coordination there is 8.0. So it keeps its phase, but only while its symmetry is held. Without its symmetry, the lowest film that was found lies 1.93 eV a cell (322 meV per cation) lower in r²SCAN+rVV10, at the same lattice. Of the 16 bonds that that one's middle has as cut, it has broken 0, and it has made 0 new. As vectors they lie 0.56 Å from the crystal's. The coordination there is 5.9. So it has left its phase, as it was cut.", "energies": {"about": "The film's energy over that of its crystal, for the area of its two faces, so it's their mean.", "surface_energy_J_per_m2": {"r²SCAN+rVV10": 2.05, "r²SCAN": 1.828, "PBEsol": 1.74, "LDA": 1.97, "one-shot HSE06": 1.75, "HSE06": 1.749, "spread_as_percent_of_the_main_value": 15}, "the_compound's_usual_phase": "monoclinic (P2₁/c)", "the_film's_energy_over_that_phase's_crystal_meV_per_cation": {"r²SCAN+rVV10": 1694.6, "r²SCAN": 1555.2, "PBEsol": 1464.3, "LDA": 1590.8, "one-shot HSE06": 1502.7, "HSE06": 1498.0}, "its_own_crystal's_part_of_that_meV_per_cation": {"r²SCAN+rVV10": 138.1, "r²SCAN": 167.6, "PBEsol": 143.3, "LDA": 94.9, "one-shot HSE06": 174.4, "HSE06": 169.9}}, "r²SCAN+rVV10_stress": {"about": "The film's stress beyond its crystal's, as the mean of its two faces. It's positive where a face would shrink, and x is along the cell's first axis.", "surface_stress_N_per_m": {"xx": -1.22, "yy": 6.59, "xy": -0.01}}, "levels_eV": {"the_top's_vacuum_over_the_bottom's": {"r²SCAN+rVV10": 0.0, "r²SCAN": 0.0, "PBEsol": 0.0, "LDA": 0.0, "HSE06": 0.0}, "about_the_edges": "Against the vacuum beside each face. The film's own edges are its last filled and first empty levels, wherever in the film they lie. The crystal's edges are those of the bulk, placed by the mean potential at the middle layers' cations, so they leave out surface states and confinement.", "the_film's_own_edges": {"r²SCAN+rVV10": {"top": {"ionisation_energy": 4.44, "electron_affinity": 1.83}, "bottom": {"ionisation_energy": 4.44, "electron_affinity": 1.83}, "gap": 2.6}, "one-shot HSE06": {"top": {"ionisation_energy": 5.19, "electron_affinity": 1.44}, "bottom": {"ionisation_energy": 5.19, "electron_affinity": 1.44}, "gap": 3.75}, "HSE06": {"top": {"ionisation_energy": 5.09, "electron_affinity": 1.5}, "bottom": {"ionisation_energy": 5.09, "electron_affinity": 1.5}, "gap": 3.59}}, "the_crystal's_edges": {"r²SCAN+rVV10": {"top": {"ionisation_energy": 5.6, "electron_affinity": 1.74}, "bottom": {"ionisation_energy": 5.6, "electron_affinity": 1.74}, "gap": 3.87}, "one-shot HSE06": {"top": {"ionisation_energy": 6.31, "electron_affinity": 1.25}, "bottom": {"ionisation_energy": 6.31, "electron_affinity": 1.25}, "gap": 5.06}, "HSE06": {"top": {"ionisation_energy": 6.25, "electron_affinity": 1.28}, "bottom": {"ionisation_energy": 6.25, "electron_affinity": 1.28}, "gap": 4.97}}}, "r²SCAN+rVV10_structure": {"about": "Coordinations are Hoppe's effective ones, with their weighted bond lengths. An anion's charge is Bader's, with its hydrogens'. A face's anions are those down to 1.2 Å under its outer layer of cations.", "space_group_within_0.05_A": "Pmmm", "its_cut_leaves_two_like_faces": true, "the_crystal": {"coordination": 8.0, "bond_A": 2.2, "bader_charge_e": 2.71, "anions": ["8 O on 4 cations at 2.20 Å, -1.36 e"]}, "layers_of_cations_from_the_top": {"coordination": [5.9, 8.0, 5.9], "bond_A": [2.136, 2.21, 2.136], "bader_charge_e": [2.63, 2.7, 2.63]}, "spacings_between_them_A": [1.633, 1.633], "their_changes_from_the_crystal's_percent": [-9.1, -9.1], "each_face's_anions_and_any_foreign_ones_inside": {"top": ["4 O on 3 cations at 2.19 Å, -1.33 e"], "bottom": ["4 O on 3 cations at 2.19 Å, -1.33 e"]}, "cell_A": [[5.08, 0.0, 0.0], [0.0, 7.184, 0.0], [0.0, 0.0, 17.6]], "fractional_positions": {"O": "0.7589 0.2500 0.6019; 0.7589 0.7500 0.6019; 0.2411 0.7500 0.6019; 0.2411 0.2500 0.6019; 0.2506 0.0000 0.5000; 0.2506 0.5000 0.5000; 0.7494 0.0000 0.5000; 0.7494 0.5000 0.5000; 0.2411 0.2500 0.3981; 0.2411 0.7500 0.3981; 0.7589 0.7500 0.3981; 0.7589 0.2500 0.3981", "Zr": "0.0000 0.5000 0.5928; 0.0000 0.0000 0.5928; 0.5000 0.7500 0.5000; 0.5000 0.2500 0.5000; 0.0000 0.0000 0.4072; 0.0000 0.5000 0.4072"}}, "run_times": ["a crystal's r²SCAN+rVV10 relaxation in VASP, with steps from PET-MAD, 2 runs (12 atoms): 330 to 446 s each on 8 vCPUs (Intel Xeon).", "a search of the faces with the learned potential PET-MAD, 2 runs (18 atoms): 76 to 178 s each on 16 vCPUs (AMD EPYC, Intel Xeon).", "a film's r²SCAN+rVV10 relaxation in VASP, with steps from PET-MAD, 3 runs (18 atoms): 201 to 1,980 s each on 8 vCPUs (AMD EPYC).", "a film's single points in VASP, in r²SCAN+rVV10, r²SCAN, PBEsol and the LDA, with Bader's charges by critic2 (18 atoms): 307 s on 8 vCPUs (AMD EPYC).", "a film's one-shot HSE06 single point in VASP, after one in r²SCAN+rVV10 (18 atoms): 323 s on 16 vCPUs (AMD EPYC).", "a film's HSE06 single point in VASP, after one in r²SCAN+rVV10 (18 atoms): 588 s on 16 vCPUs (Intel Xeon).", "a crystal's single points in VASP, in r²SCAN+rVV10, r²SCAN, PBEsol and the LDA, with Bader's charges by critic2, 2 runs (12 atoms): 159 to 314 s each on 8 vCPUs (AMD EPYC).", "a crystal's one-shot HSE06 single point in VASP, after one in r²SCAN+rVV10, 3 runs (12 atoms): 183 to 197 s each on 8 vCPUs (AMD EPYC).", "a crystal's HSE06 single point in VASP, after one in r²SCAN+rVV10, 3 runs (12 atoms): 572 to 1,353 s each on 32 vCPUs (AMD EPYC, Intel Xeon).", "a crystal's r²SCAN+rVV10 relaxation in VASP, with steps from PET-MAD, 10 runs (12 to 24 atoms): 274 to 1,537 s each on 16 vCPUs (AMD EPYC, Intel Xeon).", "a crystal's single points in VASP, in r²SCAN+rVV10, r²SCAN, PBEsol and the LDA, with Bader's charges by critic2 (12 atoms): 179 s on 16 vCPUs (AMD EPYC)."]}